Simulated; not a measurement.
{"title": "A matched pair for the selective deposition of HfO₂: Hf(NMe₂)₄, with PhNMe₂ as the inhibitor, on Ru(0001) and on HfO₂", "precursor": "Hf(NMe₂)₄ [tetrakis(dimethylamido)hafnium]", "inhibitor": "PhNMe₂ [N,N-dimethylaniline]", "co-reactant": "H₂O [water]", "series": ["Selective deposition: Hf(NMe₂)₄ [tetrakis(dimethylamido)hafnium], after each inhibitor, on two surfaces. The first is bare Ru(0001), and the second is amorphous HfO₂ with 6.7 OH per nm²"], "method": "Plane-wave PAW DFT, on periodic slabs. Learned potentials quenched any glass and proposed the poses and paths, and r²SCAN+rVV10 refined the lowest, so it gives the structures, bond lengths and charges. The other functionals' energies are single points on those structures, with hybrids only where the slab has a gap. A lower pose or path may exist, and only a few sorts of first reaction were searched. On a layer those were up to three sorts at what is left of the surface, and one attack on the inhibitor.", "known_errors": "Such calculations failed our test of whether they predict a measured selectivity. A kinetic rule, which we fixed beforehand, turned their energies into a call of growth on one surface, on the other, or with no selectivity. It was right for 22 of 50 published cases (44%), where always saying “no selectivity” is right for 25. Of the 25 selective cases it got 6 and had 3 backwards, and it called 9 of the other 25 selective. Where all the functionals agreed it was right for 19 of 38. On 24 further cases it got 11, as does that same guess. This tests the slabs, the energies and that rule together, and says nothing of any one energy's accuracy. The simpler comparisons of rates that are given here weren't tested themselves, and neither they nor the methods' agreement should be read as a forecast of whether or where a film grows. Each surface is one small, ideal patch, which is taken to stay as it is. A rate is that of the most reactive site that was found, however scarce, so a face with few such sites can seem as reactive as one with many. Steps, grain boundaries, dirt, later reactions, the precursor's decomposition in the gas and the growth of nuclei are left out, so a ratio of first steps' rates isn't a film's selectivity. This method's transition states missed our check against measurements: r²SCAN+rVV10 put 18 of 19, mostly of small molecules on silicon and metals, lower against the gas than experiments do, and was off by 0.38 eV on average (76% of their mean size, or 3.7 decades in a rate at 250 °C), and rev-vdW-DF2 by 0.30 eV (59%). A second check judged r²SCAN+rVV10's mean errors by pass marks that we fixed beforehand. Its measurements are mostly of small molecules, and its desorptions mostly of weakly bound ones, near 200 K. The 55 free-energy barriers to desorption from metals were 22% off, mostly too high, which passes, but is no better than guessing one value for all (rev-vdW-DF2 was 30% off, mostly too low, and misses). Without Au and Ag r²SCAN+rVV10's error is 32%, which would miss. The 31 on bare oxides and graphite were 18% off, which passes (rev-vdW-DF2 was 29% off, and misses). The 20 prefactors of desorption were 1.5 decades off, mostly too high, which only just passes, but is no better than guessing one value for all. The 16 free-energy barriers to a first reaction on metals were 26% off, mostly too low, which misses (rev-vdW-DF2 was 26% off, mostly too low, and misses). The 14 free-energy barriers to a layer's decomposition on metals were 51% off, mostly too high, which misses, and is no better than guessing one value for all (rev-vdW-DF2 was 50% off, and misses). The worst was four times too high, in a perfect layer that left its fragments no free site, and 3 more layers gave no value. The 10 chances that a precursor reacts at a collision were 4.2 decades off, too high in 8, which misses, and is no better than guessing one value for all (rev-vdW-DF2 was 4.0 decades off, too high in 8, and misses). About half of those references are our estimates from the dose that saturates a face, whereas the calculation is for its best site. The 12 chances that H₂ or CH₄ reacts at a collision with a metal were 1.6 decades off, too high in 12, which passes (rev-vdW-DF2 was 1.0 decades off, too high in 10, and passes). The 43 full layers' densities were 27% off, which misses. On metals the outcome was right for 42 of 43 molecules that react on heating, and 18 of 27 that leave whole, which misses. Another 5 of its slowest cases hadn't ended. No rate was checked for a precursor of Mo, Ru or Hf, on a native oxide, or for any precursor on a layer.", "definitions": "Energies are electronic ones, in eV, with no zero-point term. A binding energy, a top and a reaction energy count from the surface and the molecule apart, and are negative where they lie lower. A reaction's top is its highest saddle, or what stands in for one, and its products may lie higher still. Its barrier is that top above the whole molecule's bound state, as it's given. No barrier was searched between that state and the gas or a path's start, so the desorption barrier is taken as the binding's size. A reaction's values are those of the site where its path was followed, and its product may lie lower at another. A table of the fastest reaction's rates takes each method's own fastest at each temperature. But on a layer each reaction's way in from the gas was followed too, and gives the top where it's the harder step. A layer's loss counts from the intact layer, with any co-reactant apart. It's that of one of the better-held molecules, so a weaker one may go sooner, and the last ones later. A method that has no value for it is given r²SCAN+rVV10's in the fates. Those and the uptakes are a freshly dosed layer's, before any co-reactant. A star marks what is bound to the surface, and ·H a molecule or ligand that has taken up a hydrogen.", "rates": {"about": "Rates are by transition-state theory, from each named method's energies on r²SCAN+rVV10's structures, with a value for each temperature. The spread is the range of the methods' logarithms. rev-vdW-DF2 and optB88-vdW are close kin, so their agreement shows little. Gases are ideal, with their translation, rigid rotation, symmetry number and spin. Calculated vibrations are r²SCAN+rVV10's harmonic ones, of the whole molecule and of the surface's light atoms that it engages. A small imaginary one counts as real, and any under 50 cm⁻¹ is raised to that. Estimated vibrations come from a rule of ours, which turns a gas's rigid motions into soft vibrations and is fitted to calculated ones, so their prefactors are only typical ones. On 919 calculated states, most of them outside that fit, it misses the free energy's thermal part by 12% on average (about 13-fold in a rate at 280 °C), and by far more with bulky ligands, so it's shifted to match a like calculated state where there is one. For a bulky precursor that is bonded or reacting on an insulator's layer, that shift instead comes from fits of ours to how tightly its structure is held, made on about 4,000 calculated states. With each face left out in turn, they miss those states' thermal part by 5% on average (about threefold in a rate at 250 °C). They're less sure in the most crowded states, and at a top that is no saddle. On a conductor's layer the same fits are used, and are less sure, since they were made on insulators. They're corrected there by half of their mean miss on the clean face, for that precursor or else for others. Every site is taken to cover 0.2 nm², to match the calculated one, to ignore its neighbours and to trap each molecule that strikes it while it's empty. Desorption follows from that by detailed balance. “At once” marks a constant over kT/h, about 10¹³ s⁻¹, where this theory fails and no spread is given. A reaction's rate is how fast an unreacted site is converted for good, if that were its only reaction. A product can fall back until its by-product leaves, or until a further step uses it up, which is assumed to take a second. Only the time that a site spends unreacted is counted, so a rate can exceed that step's. A layer's group that leaves as a molecule counts as lost only once it's in the gas. An H atom that splits off an arriving molecule on a metal is assumed not to return. The rate includes the wait for a molecule, so it can't exceed the collisions, and methods that all reach that limit may still differ on the barrier. Tunnelling, other conformers and a weakly bound molecule's free gliding are left out, so the spread isn't the whole error. These are single steps on an ideal face, and not rates of growth.", "celsius": [150, 250, 350], "pressures_Pa": {"precursor": 10, "inhibitor": 100, "co-reactant": 100}}, "surfaces": {"Ru(0001)": {"is": "bare Ru(0001)", "work_function_eV": {"r²SCAN+rVV10": 5.15}}, "HfO₂": {"is": "amorphous HfO₂ with 6.7 OH per nm²", "note": "This is one patch of 1.2 nm² of one glass, whose sites differ from each other and from other patches'.", "slab's_band_edges_from_the_vacuum_eV": {"r²SCAN+rVV10": {"highest_filled": -5.69, "lowest_empty": -1.4}, "HSE06-D3(BJ)": {"highest_filled": -6.39, "lowest_empty": -1.07}}}}, "precursor_on_the_clean_surfaces": {"Ru(0001)": {"cell": "1.01 nm², 64 atoms before the gas, 3×3 k-points and 510 eV", "doubts": ["Some of these results are doubtful; see the notes after them."], "whole_molecule": {"held_by": "3 bonds between its Hf and the face's Ru and 3 bonds between its N and the face's Ru", "shortest_distances_Å": {"its Hf to the face's Ru": 2.85, "its N to the face's Ru": 2.22}, "its_most_stretched_bond": "Hf–N, by 5%", "bader_charge_of_the_bound_molecule_e": 0.01, "binding_energy_eV": {"r²SCAN+rVV10": -4.0, "rev-vdW-DF2": -3.24, "optB88-vdW": -3.21, "spread": "0.79 eV (20%)"}, "vibrations": "calculated", "desorption": {"log10_rate_constant_per_second": {"r²SCAN+rVV10": [-23.9, -14.8, -8.6], "rev-vdW-DF2": [-14.8, -7.4, -2.5], "optB88-vdW": [-14.5, -7.2, -2.3], "spread": [9.4, 7.6, 6.3]}}}, "fastest_reaction_by_r²SCAN+rVV10_at_250_C": {"equation": "Hf(NMe₂)₄ → C₈H₂₃HfN₄* + H*, by C–H scission", "doubts": ["Some of these results are doubtful; see the notes after them."], "sort": "scission of one of its C–H bonds", "lengths_at_its_top_Å": {"C–H, parting": 1.52}, "bader_charge_of_the_gas's_atoms_at_its_end_e": -0.48, "barrier_eV": {"r²SCAN+rVV10": 0.43, "rev-vdW-DF2": 0.4, "optB88-vdW": 0.49, "spread": "0.09 eV (21%)"}, "reaction_energy_eV": {"r²SCAN+rVV10": -4.51, "rev-vdW-DF2": -3.7, "optB88-vdW": -3.55, "spread": "0.96 eV (21%)"}, "vibrations": "calculated", "notes_on_the_results": {"doubts": ["On its path the molecule comes near its periodic image, so the values include that contact."]}}, "log10_rate_of_the_fastest_reaction_per_site_per_second": {"r²SCAN+rVV10": [4.1, 4.1, 4.0], "rev-vdW-DF2": [4.1, 4.1, 4.0], "optB88-vdW": [4.1, 4.1, 4.0], "spread": [0.0, 0.0, 0.0]}, "other_reactions": [{"equation": "Hf(NMe₂)₄ → Hf(NMe₂)₃* + NMe₂*", "doubts": ["Some of these results are doubtful; see the notes after them."], "r²SCAN+rVV10": {"reaction_energy_eV": -3.94}, "notes_on_the_results": {"doubts": ["At 250 °C its product mostly falls back.", "On its path the molecule comes near its periodic image, so the values include that contact."]}}], "notes_on_the_results": {"doubts": ["The bound molecule comes within 2.8 Å of its periodic image, so its energy includes that contact."]}}, "HfO₂": {"cell": "1.19 nm², 105 atoms before the gas, 1×1 k-points and 540 eV", "doubts": ["Some of these results are doubtful; see the notes after them."], "whole_molecule": {"held_by": "1 bond between its Hf and the face's O, 1 bond between its N and the face's Hf and 1 hydrogen bond between its N and the face's H", "shortest_distances_Å": {"its Hf to the face's O": 2.13, "its N to the face's Hf": 2.33, "its N to the face's H": 1.88}, "its_most_stretched_bond": "Hf–N, by 11%", "bader_charge_of_the_bound_molecule_e": 0.07, "binding_energy_eV": {"r²SCAN+rVV10": -2.19, "rev-vdW-DF2": -1.83, "optB88-vdW": -2.14, "HSE06-D3(BJ)": -2.18, "ωB97M-V": -2.24, "spread": "0.41 eV (19%)"}, "vibrations": "calculated", "desorption": {"log10_rate_constant_per_second": {"r²SCAN+rVV10": [-2.5, 2.2, 5.5], "rev-vdW-DF2": [1.7, 5.7, 8.3], "optB88-vdW": [-1.9, 2.7, 5.9], "HSE06-D3(BJ)": [-2.4, 2.3, 5.5], "ωB97M-V": [-3.2, 1.7, 5.0], "spread": [4.9, 4.0, 3.3]}}}, "fastest_reaction_by_r²SCAN+rVV10_at_250_C": {"equation": "O–H* + Hf(NMe₂)₄ → O–Hf(NMe₂)₃* + HNMe₂", "doubts": ["Some of these results are doubtful; see the notes after them."], "sort": "exchange of its NMe₂ with the face's O–H", "lengths_at_its_top_Å": {"O–H, parting": 1.1, "H–N, forming": 1.5, "Hf–O, forming": 2.56}, "barrier_eV": {"r²SCAN+rVV10": 0.13, "rev-vdW-DF2": 0.16, "optB88-vdW": 0.12, "HSE06-D3(BJ)": 0.13, "ωB97M-V": 0.11, "spread": "0.05 eV (38%)"}, "desorption_barrier_of_the_by_product_eV": {"r²SCAN+rVV10": 1.08, "rev-vdW-DF2": 0.94, "optB88-vdW": 1.08, "HSE06-D3(BJ)": 0.92, "ωB97M-V": 1.17, "spread": "0.25 eV (23%)"}, "vibrations": "calculated and estimated", "notes_on_the_results": {"doubts": ["Another proposed path, which might be lower, came to nothing in DFT."]}}, "log10_rate_of_the_fastest_reaction_per_site_per_second": {"r²SCAN+rVV10": [4.1, 4.1, 4.0], "rev-vdW-DF2": [4.1, 4.1, 3.9], "optB88-vdW": [4.1, 4.1, 4.0], "HSE06-D3(BJ)": [4.1, 4.1, 4.0], "ωB97M-V": [4.1, 4.1, 4.0], "spread": [0.0, 0.0, 0.1]}, "other_reactions": [{"equation": "Hf(NMe₂)₄ → HfC₈H₂₄N₄(H)*, with what it took from the face in brackets", "no_result": "DFT followed it, but its top, its product or its rate was unsound, so its values are left out. As calculated it wasn't clearly faster than those that are given, though it might be."}, {"equation": "Hf(NMe₂)₄ → Hf(NMe₂)₃* + NMe₂*", "no_result": "DFT followed it, but its top, its product or its rate was unsound, so its values are left out. As calculated it wasn't clearly faster than those that are given, though it might be."}], "notes_on_the_results": {"doubts": ["The face has rearranged under the bound molecule, in that 1 of its Hf–O bonds parted. The binding includes that, and no barrier to it was searched for."]}}}, "inhibitor_on_the_clean_surfaces": {"Ru(0001)": {"cell": "1.01 nm², 64 atoms before the gas, 3×3 k-points and 510 eV", "whole_molecule": {"held_by": "3 bonds between its C and the face's Ru and 1 bond between its N and the face's Ru", "shortest_distances_Å": {"its C to the face's Ru": 2.15, "its N to the face's Ru": 2.27}, "its_most_stretched_bond": "C–C, by 4%", "bader_charge_of_the_bound_molecule_e": -0.35, "binding_energy_eV": {"r²SCAN+rVV10": -3.63, "rev-vdW-DF2": -3.11, "optB88-vdW": -2.86, "spread": "0.77 eV (21%)"}, "vibrations": "calculated", "desorption": {"log10_prefactor_per_second_at_250_C": 20.0, "log10_rate_constant_per_second": {"r²SCAN+rVV10": [-23.2, -14.9, -9.3], "rev-vdW-DF2": [-17.1, -9.9, -5.2], "optB88-vdW": [-14.1, -7.5, -3.1], "spread": [9.1, 7.4, 6.2]}}}, "fastest_reaction_by_r²SCAN+rVV10_at_250_C": {"equation": "PhNMe₂ → C₈H₁₀N* + H*, by C–H scission", "doubts": ["Some of these results are doubtful; see the notes after them."], "sort": "scission of one of its C–H bonds", "lengths_at_its_top_Å": {"C–H, parting": 1.44}, "bader_charge_of_the_gas's_atoms_at_its_end_e": -0.87, "barrier_eV": {"r²SCAN+rVV10": 0.75, "rev-vdW-DF2": 0.73, "optB88-vdW": 0.82, "spread": "0.09 eV (12%)"}, "top_eV": {"r²SCAN+rVV10": -2.87, "rev-vdW-DF2": -2.39, "optB88-vdW": -2.04, "spread": "0.83 eV (29%)"}, "reaction_energy_eV": {"r²SCAN+rVV10": -3.85, "rev-vdW-DF2": -3.3, "optB88-vdW": -2.95, "spread": "0.90 eV (23%)"}, "vibrations": "calculated", "log10_prefactor_per_second_at_250_C": 12.9, "notes_on_the_results": {"doubts": ["By r²SCAN+rVV10 at 250 °C its H could return within a second, so its rate holds only if that H is carried off."]}}, "log10_rate_of_the_fastest_reaction_per_site_per_second": {"r²SCAN+rVV10": [5.1, 5.3, 5.3], "rev-vdW-DF2": [5.2, 5.3, 5.3], "optB88-vdW": [4.5, 5.3, 5.3], "spread": [0.7, 0.0, 0.0]}}, "HfO₂": {"cell": "1.19 nm², 105 atoms before the gas, 1×1 k-points and 540 eV", "whole_molecule": {"held_by": "1 bond between its N and the face's Hf", "shortest_distances_Å": {"its N to the face's Hf": 2.76}, "its_most_stretched_bond": "N–C, by 3%", "bader_charge_of_the_bound_molecule_e": 0.04, "binding_energy_eV": {"r²SCAN+rVV10": -1.23, "rev-vdW-DF2": -0.96, "optB88-vdW": -1.25, "HSE06-D3(BJ)": -1.33, "ωB97M-V": -1.39, "spread": "0.43 eV (35%)"}, "vibrations": "calculated", "desorption": {"log10_prefactor_per_second_at_250_C": 18.7, "log10_rate_constant_per_second": {"r²SCAN+rVV10": [5.5, 8.0, 9.7], "rev-vdW-DF2": [8.7, 10.6, 11.9], "optB88-vdW": [5.3, 7.8, 9.6], "HSE06-D3(BJ)": [4.3, 7.0, 8.9], "ωB97M-V": [3.6, 6.5, 8.5], "spread": [5.1, 4.1, 3.4]}}}, "reactions": "None was found, of the sorts that are searched."}}, "inhibitor_layers": {"Ru(0001)": {"form": "a layer of C₈H₁₀N from PhNMe₂, held by C–Ru and N–Ru bonds (PhNMe₂ → C₈H₁₀N* + ½ H₂)", "molecules_in_the_cell": 3, "molecules_per_nm2": 1.9, "height_Å": 4.2, "bonds_to_the_face": {"N–Ru": {"for_each_molecule": 1.0, "mean_Å": 2.25}, "C–Ru": {"for_each_molecule": 7.0, "mean_Å": 2.24}}, "share_of_the_face_hidden_from_above": 0.9, "widest_opening_from_above_Å": 1.9, "widest_opening_with_one_missing_Å": 6.9, "energy_of_adding_the_first_eV": {"r²SCAN+rVV10": -3.36, "rev-vdW-DF2": -2.94, "optB88-vdW": -2.65, "spread": "0.71 eV (21%)"}, "loss_by_H₂O": {"equation": "C₈H₁₀N* + H₂O → PhNMe₂ + OH*", "doubts": ["Some of these results are doubtful; see the notes after them."], "top_eV": {"r²SCAN+rVV10": 0.51, "rev-vdW-DF2": 0.66, "optB88-vdW": 0.65, "spread": "0.15 eV (29%)"}, "note": "In r²SCAN+rVV10 its top is crossed far faster than this, and the rate is set by the escape of what leaves.", "reaction_energy_with_the_by_product_adsorbed_eV": {"r²SCAN+rVV10": -0.67, "rev-vdW-DF2": -0.48, "optB88-vdW": -0.59, "spread": "0.19 eV (28%)"}, "reaction_energy_with_the_by_product_in_the_gas_eV": {"r²SCAN+rVV10": 1.49, "rev-vdW-DF2": 1.25, "optB88-vdW": 1.01, "spread": "0.48 eV (32%)"}, "vibrations": "calculated", "log10_rate_per_molecule_per_second": {"r²SCAN+rVV10": [-9.2, -5.6, -3.3], "rev-vdW-DF2": [-6.6, -4.8, -3.8], "optB88-vdW": [-6.0, -4.6, -3.7], "spread": [3.2, 1.0, 0.5]}, "notes_on_the_results": {"doubts": ["A stretch of its way has no located saddle, and a higher one may lie there.", "The layer is crowded, in that its weakest molecule gains 1.3 eV less than a lone one in r²SCAN+rVV10. Any one molecule's loss can relieve that, so a fast loss may only thin the layer."]}}}, "HfO₂": {"no_layer": "No layer was built, since by r²SCAN+rVV10 the whole molecule leaves within a second even at 100 °C, and no reaction that was found would leave a lasting product within an hour at 1 kPa and up to 400 °C."}}, "precursor_on_a_full_layer": {"Ru(0001)": {"cell": "1.57 nm², with 157 atoms in the slab and its layer, 2×2 k-points and a cutoff of 510 eV", "whole_molecule": {"held_by": "no bond or hydrogen bond, going by distances", "shortest_distances_Å": {"its H to an inhibitor's H": 2.11}, "height_of_its_Hf_above_the_undisturbed_layer's_highest_heavy_atom_Å": 3.0, "bader_charge_of_the_bound_molecule_e": 0.0, "binding_energy_eV": {"r²SCAN+rVV10": -0.93, "rev-vdW-DF2": -0.77, "optB88-vdW": -1.05, "spread": "0.28 eV (30%)"}, "vibrations": "estimated", "desorption": {"log10_prefactor_per_second_at_250_C": 19.1, "log10_rate_constant_per_second": {"r²SCAN+rVV10": [9.3, 11.2, 12.5], "rev-vdW-DF2": [11.3, 12.8, "at once"], "optB88-vdW": [7.9, 10.0, 11.5], "spread": [3.4, 2.8, null]}}}, "fastest_reaction_by_r²SCAN+rVV10_at_250_C": {"equation": "Hf(NMe₂)₄ → C₈H₂₃HfN₄* + H*, by C–H scission", "doubts": ["Some of these results are doubtful; see the notes after them."], "sort": "scission of one of its C–H bonds", "lengths_at_its_top_Å": {"C–H, parting": 1.75}, "barrier_eV": {"r²SCAN+rVV10": 1.46, "rev-vdW-DF2": 1.55, "optB88-vdW": 1.65, "spread": "0.19 eV (13%)"}, "top_eV": {"r²SCAN+rVV10": 0.52, "rev-vdW-DF2": 0.78, "optB88-vdW": 0.6, "spread": "0.26 eV (50%)"}, "reaction_energy_eV": {"r²SCAN+rVV10": 0.05, "rev-vdW-DF2": 0.31, "optB88-vdW": 0.11, "spread": "0.26 eV"}, "vibrations": "estimated", "log10_prefactor_per_second_at_250_C": 10.6, "notes_on_the_results": {"doubts": ["By r²SCAN+rVV10 at 250 °C its H could return within a second, so its rate holds only if that H is carried off.", "The search moved inhibitors by up to 3.2 Å across the face, and the energies include that. No barrier to those moves was calculated, so the layer may block more than this shows."]}}, "log10_rate_of_the_fastest_reaction_per_site_per_second": {"r²SCAN+rVV10": [-9.6, -8.6, -8.0], "rev-vdW-DF2": [-12.6, -11.1, -10.0], "optB88-vdW": [-10.5, -9.4, -8.6], "spread": [3.0, 2.5, 2.0]}}}, "precursor_on_a_layer_with_one_molecule_missing": {"Ru(0001)": {"cell": "1.57 nm², with 138 atoms in the slab and its layer, 2×2 k-points and a cutoff of 510 eV", "not_searched": ["No further reaction was searched, since in the learned potential the precursor reacts freely with the face itself."], "whole_molecule": {"held_by": "bonding of its N to the face's Ru and bonding of its Hf to the face's Ru", "shortest_distances_Å": {"its N to the face's Ru": 2.18, "its Hf to the face's Ru": 3.01}, "height_of_its_Hf_above_the_undisturbed_layer's_highest_heavy_atom_Å": -0.6, "bader_charge_of_the_bound_molecule_e": -0.02, "binding_energy_eV": {"r²SCAN+rVV10": -2.49, "rev-vdW-DF2": -1.85, "optB88-vdW": -1.99, "spread": "0.64 eV (26%)"}, "vibrations": "estimated", "desorption": {"log10_prefactor_per_second_at_250_C": 24.8, "log10_rate_constant_per_second": {"r²SCAN+rVV10": [-4.7, 1.0, 4.8], "rev-vdW-DF2": [3.0, 7.1, 10.0], "optB88-vdW": [1.2, 5.8, 8.8], "spread": [7.7, 6.1, 5.2]}}}, "fastest_reaction_by_r²SCAN+rVV10_at_250_C": {"equation": "Hf(NMe₂)₄ → C₈H₂₃HfN₄* + H*, by C–H scission", "sort": "scission of one of its C–H bonds", "lengths_at_its_top_Å": {"C–H, parting": 1.49}, "barrier_eV": {"r²SCAN+rVV10": 0.38, "rev-vdW-DF2": 0.36, "optB88-vdW": 0.47, "spread": "0.11 eV (29%)"}, "top_eV": {"r²SCAN+rVV10": -2.11, "rev-vdW-DF2": -1.49, "optB88-vdW": -1.53, "spread": "0.62 eV (29%)"}, "reaction_energy_eV": {"r²SCAN+rVV10": -2.79, "rev-vdW-DF2": -2.1, "optB88-vdW": -2.13, "spread": "0.69 eV (25%)"}, "vibrations": "estimated", "log10_prefactor_per_second_at_250_C": 13.4}, "log10_rate_of_the_fastest_reaction_per_site_per_second": {"r²SCAN+rVV10": [4.1, 4.1, 4.0], "rev-vdW-DF2": [4.1, 4.1, 4.0], "optB88-vdW": [4.1, 4.1, 4.0], "spread": [0.0, 0.0, 0.0]}}}, "comparison": {"about": "These are calculated steps on ideal slabs, and no forecast of whether or where a film grows, even where the methods agree. A rule that we built on such steps called 22 of 50 published cases of selective deposition rightly (44%), where always saying “no selectivity” gets 25. What follows comes from the same states as the rates above. The precursor's uptake is how often an empty site gains it for at least a second. Where the bound molecule stays that long, every collision is assumed to count, less any that a calculated saddle before that state turns back. Otherwise it's the collisions times the chance of its likeliest reaction that leaves its central atom there. It has a range where a product can fall back or carry that atom off, or where the whole molecule, if it ignored its neighbours, would fill most sites but leaves within a second, as the further step that uses that state up takes a second or no time. Where r²SCAN+rVV10 has a by-product leave within that second, its calculated exit is the further step, and gives no range. By our own criterion the inhibitor stays where a lone molecule takes the layer's form within 100 s at 100 Pa, and then can't return to the gas within a second. A form that loses an H to a metal, or an acidic one to a bare metallic nitride's N or a metal's adsorbed O (whose hop to the metal is assumed), stays instead unless it's over 0.2 eV uphill in free energy, with that H adsorbed or gone as H₂ at 0.1 Pa, and always where we lack the H's energy. The layer is then taken to be complete, unless heat removes one of its molecules, or takes one over the top of a scission on a metal (other than a β hydrogen's), within a second, which may only thin it, and the precursor then has no rate. Nor has it where a form that wouldn't last crosses such a top, or loses one of two fragments other than H, sooner than it returns to the gas. Otherwise, where no form stays the surface is taken to be clean, though a few molecules may still break there, and where only another form does, whose layer wasn't calculated, the precursor has no rate. A layer is full by our own cut-off on what a further molecule gains, and a missing molecule's site is as it was before the inhibitor came. Further bonds, cross-links and reactions of a molecule's leftover ligands are left out, and only a few sorts of loss were searched. A form that has given off a by-product is assumed not to return, though on a hydroxylated oxide it might, by taking a neighbouring OH's proton.", "the_inhibitor's_fate": {"Ru(0001)": {"note": "These leave out its decomposition, which has no calculated rate.", "r²SCAN+rVV10": ["stays unless it decomposes", "stays unless it decomposes", "stays unless it decomposes"], "rev-vdW-DF2": ["stays unless it decomposes", "stays unless it decomposes", "stays unless it decomposes"], "optB88-vdW": ["stays unless it decomposes", "stays unless it decomposes", "stays unless it decomposes"]}, "HfO₂": {"r²SCAN+rVV10": ["doesn't stay", "doesn't stay", "doesn't stay"], "rev-vdW-DF2": ["doesn't stay", "doesn't stay", "doesn't stay"], "optB88-vdW": ["doesn't stay", "doesn't stay", "doesn't stay"], "HSE06-D3(BJ)": ["doesn't stay", "doesn't stay", "doesn't stay"], "ωB97M-V": ["doesn't stay", "doesn't stay", "doesn't stay"]}}, "log10_of_the_precursor's_uptake_on_Ru(0001)_over_that_on_HfO₂": {"without the inhibitor": {"r²SCAN+rVV10": [0.0, 0.0, 0.0], "rev-vdW-DF2": [0.0, 0.0, 0.2], "optB88-vdW": [0.0, 0.0, 0.0], "spread": [0.0, 0.0, 0.2]}}, "at_250_C": {"the inhibitor": "By r²SCAN+rVV10, on Ru(0001) the inhibitor stays unless it decomposes, and on HfO₂ it doesn't stay. On Ru(0001) no rate is given for the layer's loss by heat.", "without the inhibitor": "By r²SCAN+rVV10, on Ru(0001) the precursor binds by 4.0 eV and stays, and is assumed to be taken up at every collision, which is an upper limit, as any barrier on its way in is left out. On HfO₂ the precursor is taken up by reacting (O–H* + Hf(NMe₂)₄ → O–Hf(NMe₂)₃* + HNMe₂), at about 10^4 s⁻¹. Its calculated uptake is within tenfold on the two by all 3 methods. It's over 1 s⁻¹ on both by all 3 methods."}}, "run_times": {"about": "Measured hours of all the calculations that this pair draws on, most of which other records share. A card is a GPU.", "programs": ["dft", "dft", "PET-MAD-S 1.6.0", "simple-dftd3 1.7"], "r²SCAN+rVV10": {"core_hours": 1702.13}, "rev-vdW-DF2": {"core_hours": 195.98}, "optB88-vdW": {"core_hours": 197.09}, "HSE06-D3(BJ)": {"core_hours": 3.02, "card_hours": 0.07}, "ωB97M-V": {"core_hours": 8.68, "card_hours": 0.16}, "searches, and other runs": {"core_hours": 362.98, "card_hours": 0.21}}}